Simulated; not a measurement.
{"formula": "Ta4Nb3Au2", "space_group": "C2/m", "property": "relaxed structure and formation energy", "method": {"name": "r²SCAN", "program": "our DFT code", "known_error": "On alloys and other crystals with few anions or none in our tests, it missed measured formation enthalpies by 0.05 eV per atom and volumes by 1.5% on average. Its competing phases and elements may have used any of our builds. Put on one zero, their energies agreed within 0.13 meV per atom in nine of ten, but about one magnetic run in fifty ended in another state."}, "notes": ["A learned potential took the relaxation's first steps, and DFT finished it. No distortion of lower symmetry was looked for, except any that an order of spins or orbitals brings, so the crystal may be unstable against one.", "The values with spin–orbit coupling rest on a further run, with no atom moved. All the others leave it out. In our tests on six compounds, our DFT code and VASP differed by 0.01 eV per atom on average in the coupling's effect on the formation energy.", "The hull is built from a list of measured and predicted phases of these elements, in the same method. Most of those were relaxed by a learned potential and then loosely by DFT, which in a few left the potential's cell as it was.", "In our tests the cohesive energies of 22 transition metals missed by 0.4 eV per atom on average, and a compound carries its elements' errors in proportion.", "The states at the Fermi level are averaged over about 0.1 eV.", "A label such as Ta1 counts that element's sites, in the structure's order.", "The formation energy is relative to bcc Ta, bcc Nb and fcc Au.", "Our list of phases has no other structure of this formula, so none was compared."], "structure": {"cell": {"a": 10.1, "b": 3.479, "c": 9.545, "beta": 107.11}, "sites": [["Ta", "4i", 0.0059, 0, 0.6658], ["Ta", "4i", 0.3376, 0, 0.1054], ["Nb", "2a", 0, 0, 0], ["Nb", "4i", 0.3365, 0, 0.4488], ["Au", "4i", 0.3284, 0, 0.7718]], "relaxed_in": "r²SCAN", "before_relaxation": {"source": "a calculated one from the Alexandria database", "space_group": "C2/m", "cell": {"a": 10.17, "b": 3.496, "c": 9.599, "beta": 107.11}, "sites": [["Ta", "4i", 0.0053, 0, 0.6654], ["Ta", "4i", 0.3379, 0, 0.1054], ["Nb", "2a", 0, 0, 0], ["Nb", "4i", 0.3372, 0, 0.4488], ["Au", "4i", 0.3281, 0, 0.7723]]}}, "values": {"formation_energy_eV_per_atom": -0.027, "energy_above_hull_meV_per_atom": 91, "cohesive_energy_eV_per_atom": 6.47, "band_gap_eV": 0.0, "states_at_fermi_level_per_eV_per_atom": 0.84, "unenhanced_sommerfeld_coefficient_mJ_per_K2_per_mol_of_atoms": 1.97, "density_g_per_cm3": 14.47, "volume_Å3_per_atom": 17.81, "magnetic_order": "none", "formation_energy_with_spin_orbit_eV_per_atom": -0.05, "band_gap_with_spin_orbit_eV": 0.0, "states_at_fermi_level_with_spin_orbit_per_eV_per_atom": 0.86, "dimensions_of_bonding": 3, "is_polar": false, "nearest_neighbours_Å": {"Ta–Nb": 2.78, "Nb–Au": 2.86}, "neighbours": {"Ta1": "6 Nb (4 at 2.79 to 2.86 and 2 at 3.21 to 3.31 Å), 5 Ta (2 at 2.87, 1 at 3.13 and 2 at 3.48 Å) and 3 Au (2 at 2.89 and 1 at 3.11 Å)", "Ta2": "4 Nb (2 at 2.78, 1 at 3.26 and 1 at 3.28 Å), 6 Ta (2 at 2.85, 2 at 2.87 and 2 at 3.48 Å) and 4 Au (2 at 2.89, 1 at 3.16 and 1 at 3.23 Å)", "Nb1": "8 Ta (4 at 2.78, 2 at 3.21 and 2 at 3.26 Å), 4 Au at 2.92 Å and 2 Nb at 3.48 Å", "Nb2": "6 Ta (4 at 2.79 to 2.86 and 2 at 3.28 to 3.31 Å), 5 Nb (2 at 2.83, 1 at 3.16 and 2 at 3.48 Å) and 3 Au (2 at 2.86 and 1 at 3.11 Å)", "Au": "5 Nb (2 at 2.86, 2 at 2.92 and 1 at 3.11 Å) and 7 Ta at 2.89 to 3.23 Å"}, "shortest_distances_of_other_pairs_Å": {"Au–Au": 3.48}, "lowest_mixture_of_other_formulas": [{"formula": "TaNb12Au3", "space_group": "Pmmm", "share_of_atoms": 0.368, "formation_energy_eV_per_atom": -0.121, "structure_is_by_analogy": true}, {"formula": "Ta8Au", "space_group": "I4/mmm", "share_of_atoms": 0.345, "formation_energy_eV_per_atom": -0.062, "structure_is_from": "Alexandria"}, {"formula": "Ta2NbAu2", "space_group": "I4/mmm", "share_of_atoms": 0.287, "formation_energy_eV_per_atom": -0.18, "structure_is_from": "OQMD"}], "energy_above_that_mixture_meV_per_atom": 91}, "notes_on_the_results": {"notes": ["No lower state came from starting with parallel or opposed spins."]}, "run_times": {"relaxation_and_ground_state": ["The learned potential PET-MAD, first guess at the structure, which DFT may not use (9 atoms): 11 s on 4 vCPUs (AMD EPYC).", "Our DFT code, r²SCAN single point, 12 runs (9 atoms): from 16 s (200 k-points, light settings) to 50 s (200 k-points, spin-polarised, light settings) on 4 vCPUs (Intel Xeon), summing to 6.8 min.", "Our DFT code, r²SCAN single point (9 atoms, 588 k-points): 7 s on 16 vCPUs (AMD EPYC).", "Our DFT code, r²SCAN relaxation (9 atoms, 240 k-points, 8 steps): 25 s on 16 vCPUs (Intel Xeon).", "Our DFT code, r²SCAN single point with band energies (9 atoms, 288 k-points, bands at 390 k-points): 24 s on 16 vCPUs (Intel Xeon).", "Our DFT code, r²SCAN single point with density of states (9 atoms, 135 k-points, 1,080-point k-mesh for the density of states): 17 s on 16 vCPUs (Intel Xeon).", "Our DFT code, r²SCAN+SOC single point with density of states (9 atoms, 135 k-points, 1,080-point k-mesh for the density of states): 23 s on 16 vCPUs (AMD EPYC).", "Together these used 54 vCPU-minutes."]}}